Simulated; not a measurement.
{"formula": "EuAsO4", "space_group": "I4_1/amd", "property": "band gap", "method": {"name": "HSE06, without phonons or spin–orbit coupling", "program": "dft", "known_error": "We have no test on trivalent europium, whose empty 4f level may set the gap, and in our tests on three chalcogenides of divalent europium, whose gaps start from 4f levels, HSE06 was 1 to 1.5 eV narrower than the measured gap."}, "notes": ["HSE06 with spin–orbit coupling isn't set up here for magnets.", "Spin–orbit coupling, which is left out, splits a partly filled f shell, and may change this gap markedly.", "The remaining notes are on the crystal's structure and ground state.", "A real form can lie above another if it is made at high pressure or temperature. DFT can also misrank two forms, as r²SCAN puts rutile above anatase, and hcp Co above bcc.", "r²SCAN puts Eu's filled 4f levels too high, which narrows the gap of a compound of divalent Eu or closes it, and its volume can be 5% too small. It also binds trivalent Eu too weakly, by about 0.6 eV for each Eu atom beyond its usual error, in our test against measurement.", "r²SCAN can choose the wrong magnetic order, or give one to a crystal that really has none."], "caution": "The crystal's structure or ground state is in some doubt; see the notes after the results.", "values": {"band_gap_eV": 3.56, "gap_type": null, "least_direct_gap_eV": null, "band_gap_with_spin_orbit_eV": null}, "structure": {"origin_choice": 2, "cell": {"a": 7.195, "c": 6.379}, "sites": [["Eu", "4a", 0, 0.75, 0.125], ["As", "4b", 0, 0.25, 0.375], ["O", "16h", 0, 0.0706, 0.2042]], "relaxed_in": "r²SCAN", "starting_structure": "a measured one from the Crystallography Open Database"}, "ground_state": {"method": "r²SCAN", "program": "dft", "energy_above_hull_meV_per_atom": 9, "band_gap_eV": 0.53, "magnetic_order": "ferromagnetic", "kind_of_order_is_decided_in_this_method": false}, "notes_on_the_results": {"notes": ["Whether the gap is direct is left open, since the calculated cell, of 48 atoms, is nearly 4 copies of a smaller one, whose bands it folds together.", "The remaining notes are on the crystal's structure and ground state.", "The crystal lies 9 meV per atom above another structure of this formula, one built by analogy with a form of NdAsO₄, in space group I4_1/a.", "Its Eu has a moment of about 6 μB, which marks it as trivalent, or nearly so. The real trivalent ion has no moment in its ground state, since its orbital moment, which is left out here, cancels its spin. r²SCAN also puts its one empty majority-spin 4f level at or just above the Fermi level, which closes any real gap or makes it far too narrow.", "The magnetic order is undecided, since an order that lay near or below parallel spins in rougher runs has no final run on this structure.", "A distortion to a lower symmetry shifts atoms by up to 0.01 Å, which is averaged out in the structure that is given.", "The bands, in both functionals, are those of the cell of 48 atoms that gives the energy. It is made of copies or near copies of a smaller one, of 12 atoms, but a fresh r²SCAN run in that ended 2.9 meV per atom higher, with a gap of 0.46 eV on its own k-mesh. Such a difference can come from another state of the electrons, from a slight distortion that is lost, or from the k-mesh.", "A further r²SCAN start on the same structure and k-points, with the DFT code's light search for a lower state, ended at the same energy, as far as two builds can be compared. That search tries few states, and is no full test of this one's stability, so there may be a lower one, with other bands."]}, "run_times": {"this_property": ["HSE06 single point with band energies (48 atoms, 12 k-points, bands at 4 k-points, spin-polarised): 2.9 min on 32 vCPUs (Intel Xeon).", "PBEsol+U single point, 2 runs (48 atoms, 4 k-points, spin-polarised): 18 to 37 s each on 16 vCPUs (Intel Xeon).", "PBEsol+U search for the lowest filling of the orbitals (48 atoms, 4 k-points, spin-polarised, light settings): 10 min on 16 vCPUs (Intel Xeon).", "HSE06 single point with band energies (48 atoms, 12 k-points, bands at 4 k-points, spin-polarised): 48 min on 32 vCPUs (Intel Xeon).", "Together these used 30 vCPU-hours."]}}